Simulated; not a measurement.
{"formula": "LaY3N4", "space_group": "P2/c", "property": "spin–orbit splittings at the band edges", "method": {"name": "r²SCAN with spin–orbit coupling", "program": "dft", "known_error": "In our tests on 11 semiconductors with no atom heavier than tellurium, r²SCAN's split-off energies were typically 5% under the measured ones (in Carrier and Wei, arXiv:cond-mat/0403409), while its gaps are usually too narrow, and its spin splittings have had only one test against measurement (Sakano et al., arXiv:1205.3005)."}, "notes": ["The bands, and so the gap, were made self-consistent with spin–orbit coupling, with no atom moved.", "The crystal has an inversion, which with time reversal keeps every level twofold, so no band's spins are split."], "structure": {"cell": {"a": 6.129, "b": 7.083, "c": 6.119, "beta": 109.52}, "sites": [["La", "2e", 0, 0.1265, 0.25], ["Y", "2e", 0, 0.6212, 0.25], ["Y", "2f", 0.5, 0.3769, 0.25], ["Y", "2f", 0.5, 0.8692, 0.25], ["N", "4g", 0.2522, 0.3808, 0.5077], ["N", "4g", 0.2628, 0.1343, 0.9966]], "relaxed_in": "r²SCAN", "starting_structure": "a calculated one from the Alexandria database"}, "values": {"r²SCAN_gap_without_the_coupling_eV": 0.61, "r²SCAN_gap_with_the_coupling_eV": 0.58, "valence_top_at": "Γ", "conduction_bottom_at": "Γ", "valence_spin_splitting_meV": 0, "valence_spin_splitting_coefficient_α_eV_Å": 0, "conduction_spin_splitting_meV": 0, "conduction_spin_splitting_coefficient_α_eV_Å": 0}, "ground_state": {"method": "r²SCAN", "program": "dft", "energy_above_hull_meV_per_atom": 44, "magnetic_order": "none"}, "notes_on_the_results": {"notes": ["Without the coupling, neither edge is a threefold level that lies clear of the other bands, so no split-off energy is given.", "The remaining notes are on the crystal's structure and ground state.", "At its size, the gap in r²SCAN is typically 20 to 40% too narrow, by our tests, and can be under half the real one."]}, "run_times": {"this_property": ["r²SCAN+SOC single point with band energies (16 atoms, 60 k-points, with a search for the band edges over many further k-points): 34 s on 16 vCPUs (AMD EPYC)."]}}